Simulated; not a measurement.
{"formula": "MnTiGeO6", "space_group": "P4_2nm", "property": "phonon spectrum", "method": {"name": "harmonic phonons by finite displacements in r²SCAN+U", "program": "The DFT code for the forces and phonopy 4.13 for the interpolation, with our own scripts for the force constants and sums", "known_error": "In our tests of r²SCAN on magnetic insulators, mostly with a U, the highest optical frequency at Γ, without any longitudinal shift, was typically 1% from the measured one and at worst 35% (17 crystals), and the entropy, which lacks the spins' part, up to 22% too low (4)."}, "notes": ["The force constants are from frozen waves at 6 distinct wavevectors, on a superlattice that is at least 8 Å across.", "The LO–TO splitting is from Born charges and ε∞ found by perturbation theory with PBEsol+U, on the crystal as relaxed in PBEsol+U, with a U of 3.9 eV on Mn, so the longitudinal modes and the highest frequency are less sure than the rest.", "On a superlattice under 10 Å across the displacements may be off by 5% or more, since it has few of the long waves on which they rest.", "The sums over the modes are given whether or not the crystal survives to each temperature, and leave out anharmonicity, thermal expansion and the spins' part.", "An instability between the calculated wavevectors could be missed, as could a weak one to a uniform strain.", "The Debye temperature is that of a Debye spectrum with the same mean frequency, and can lie far from the usual one, which rests on the sound waves.", "The dispersion's lines are in the reciprocal axes of the conventional cell, and run from Γ up to the wave that doubles the primitive cell. A point with * is interpolated, which is least sure for the lowest branches, and can make a real mode imaginary. At ζ = 0 the longitudinal modes have their shift for that direction. On a superlattice under 10 Å across, a low mode with * can be off by half or more, as one was in our test of HfVGe.", "The remaining notes are on the crystal's structure and ground state.", "In our tests on oxides, the gap in r²SCAN with a U missed measured ones by 0.5 eV on average, and was about as often too wide as too narrow.", "r²SCAN+U can choose the wrong magnetic order, or give one to a crystal that really has none."], "caution": "The crystal's structure or ground state is in some doubt; see the notes after the results.", "values": {"has_imaginary_modes": false, "highest_frequency_cm-1": 818, "optical_frequencies_at_gamma_cm-1": [123, 123, 148, 181, 181, 205, 237, 273, 273, 280, 280, 280, 314, 314, 328, 328, 328, 353, 353, 355, 370, 379, 379, 380, 382, 413, 448, 458, 458, 460, 485, 485, 517, 517, 532, 542, 542, 553, 567, 567, 580, 603, 625, 625, 661, 673, 714, 726, 748, 786, 818], "frequencies_at_zone_boundary_cm-1": {"Z": [84, 84, 99, 99, 181, 181, 182, 182, 184, 184, 247, 247, 280, 280, 297, 297, 306, 306, 325, 325, 336, 336, 363, 363, 376, 376, 427, 427, 436, 436, 479, 479, 488, 488, 501, 501, 542, 542, 545, 545, 562, 562, 596, 596, 625, 625, 661, 661, 712, 712, 758, 758, 806, 806], "M": [120, 120, 130, 130, 165, 165, 200, 200, 227, 227, 249, 249, 303, 303, 304, 304, 314, 314, 330, 330, 348, 348, 363, 363, 370, 370, 388, 388, 407, 407, 466, 466, 491, 491, 501, 501, 527, 527, 528, 528, 547, 547, 552, 552, 594, 594, 635, 635, 729, 729, 762, 762, 799, 799], "A": [120, 120, 142, 142, 173, 173, 230, 243, 260, 265, 265, 269, 269, 279, 288, 288, 296, 296, 301, 305, 310, 320, 323, 334, 376, 376, 421, 421, 422, 431, 485, 485, 493, 500, 500, 515, 517, 517, 522, 525, 552, 553, 553, 553, 588, 588, 634, 634, 714, 736, 759, 768, 793, 804], "X": [153, 153, 184, 184, 190, 190, 195, 195, 215, 215, 224, 224, 268, 268, 283, 283, 289, 289, 334, 334, 341, 341, 361, 361, 388, 388, 407, 407, 430, 430, 466, 466, 493, 493, 516, 516, 518, 518, 551, 551, 571, 571, 615, 615, 650, 650, 657, 657, 705, 705, 743, 743, 806, 806], "R": [164, 164, 176, 176, 181, 181, 197, 197, 221, 221, 229, 229, 281, 281, 291, 291, 311, 311, 318, 318, 325, 325, 335, 335, 384, 384, 394, 394, 448, 448, 474, 474, 493, 493, 509, 509, 527, 527, 561, 561, 573, 573, 617, 617, 648, 648, 661, 661, 682, 682, 776, 776, 784, 784]}, "dispersion_cm-1": {"(ζ, 0, 0)": {"ζ = 0": [0, 0, 0, 123, 127, 148, 181, 181, 205, 237, 273, 280, 280, 280, 304, 314, 328, 328, 328, 337, 353, 355, 370, 371, 379, 380, 382, 413, 427, 448, 458, 460, 469, 485, 489, 517, 527, 532, 542, 553, 557, 567, 580, 595, 603, 625, 661, 673, 714, 726, 748, 762, 786, 818], "ζ = 1/4*": [92, 119, 137, 143, 149, 179, 186, 194, 194, 238, 250, 253, 263, 271, 280, 305, 315, 317, 326, 336, 354, 357, 360, 364, 387, 391, 397, 409, 429, 434, 462, 480, 483, 485, 495, 517, 517, 530, 540, 550, 561, 570, 588, 612, 617, 646, 652, 691, 698, 716, 731, 776, 782, 816], "ζ = 1/2": [153, 153, 184, 184, 190, 190, 195, 195, 215, 215, 224, 224, 268, 268, 283, 283, 289, 289, 334, 334, 341, 341, 361, 361, 388, 388, 407, 407, 430, 430, 466, 466, 493, 493, 516, 516, 518, 518, 551, 551, 571, 571, 615, 615, 650, 650, 657, 657, 705, 705, 743, 743, 806, 806]}, "(ζ, ζ, 0)": {"ζ = 0": [0, 0, 0, 123, 127, 148, 181, 181, 205, 237, 273, 280, 280, 280, 304, 314, 328, 328, 328, 337, 353, 355, 370, 371, 379, 380, 382, 413, 427, 448, 458, 460, 469, 485, 489, 517, 527, 532, 542, 553, 557, 567, 580, 595, 603, 625, 661, 673, 714, 726, 748, 762, 786, 818], "ζ = 1/4*": [98, 120, 123, 173, 187, 191, 193, 195, 218, 228, 235, 247, 253, 279, 296, 299, 306, 318, 325, 333, 338, 344, 369, 373, 377, 394, 402, 406, 420, 421, 469, 475, 480, 486, 496, 512, 514, 530, 542, 546, 551, 578, 584, 594, 621, 630, 652, 656, 699, 728, 738, 774, 794, 814], "ζ = 1/2": [120, 120, 130, 130, 165, 165, 200, 200, 227, 227, 249, 249, 303, 303, 304, 304, 314, 314, 330, 330, 348, 348, 363, 363, 370, 370, 388, 388, 407, 407, 466, 466, 491, 491, 501, 501, 527, 527, 528, 528, 547, 547, 552, 552, 594, 594, 635, 635, 729, 729, 762, 762, 799, 799]}, "(0, 0, ζ)": {"ζ = 0": [0, 0, 0, 123, 123, 148, 181, 181, 205, 237, 273, 273, 280, 280, 280, 314, 314, 328, 328, 328, 353, 353, 355, 370, 379, 379, 380, 413, 418, 448, 458, 458, 485, 485, 517, 517, 532, 542, 542, 552, 567, 567, 580, 602, 625, 625, 660, 673, 703, 714, 745, 748, 787, 818], "ζ = 1/4*": [49, 49, 94, 117, 117, 157, 181, 181, 215, 224, 256, 256, 273, 293, 293, 303, 307, 307, 327, 327, 335, 359, 359, 365, 377, 377, 396, 423, 431, 445, 469, 469, 483, 483, 512, 512, 535, 544, 544, 550, 564, 564, 585, 602, 625, 625, 659, 669, 709, 712, 749, 756, 793, 815], "ζ = 1/2": [84, 84, 99, 99, 181, 181, 182, 182, 184, 184, 247, 247, 280, 280, 297, 297, 306, 306, 325, 325, 336, 336, 363, 363, 376, 376, 427, 427, 436, 436, 479, 479, 488, 488, 501, 501, 542, 542, 545, 545, 562, 562, 596, 596, 625, 625, 661, 661, 712, 712, 758, 758, 806, 806]}}, "density_of_states": {"bin_width_cm-1": 50, "percent_of_modes": [0, 1, 4, 9, 8, 7, 13, 8, 6, 8, 9, 8, 6, 3, 3, 5, 2]}, "mean_frequency_cm-1": 425, "mean_frequency_by_element_cm-1": {"Mn": 337, "Ti": 300, "Ge": 264, "O": 487}, "debye_temperature_of_the_mean_frequency_K": 815, "widest_gap_cm-1": 0, "zero_point_energy_meV_per_atom": 79.0, "vibrational_free_energy_meV_per_atom": {"50 K": 79, "100 K": 78, "200 K": 73, "298 K": 62, "600 K": -7, "1000 K": -152}, "vibrational_entropy_J_per_K_mol_atoms": {"50 K": 0.3, "100 K": 2.1, "200 K": 8.1, "298 K": 14.2, "600 K": 28.5, "1000 K": 40.5}, "isochoric_heat_capacity_J_per_K_mol_atoms": {"50 K": 1.0, "100 K": 4.9, "200 K": 12.8, "298 K": 17.5, "600 K": 22.6, "1000 K": 24.0}, "isochoric_specific_heat_at_298_K_J_per_g_K": 0.582, "mean_on_site_force_constant_N_per_m": {"Mn": 439, "Ti": 314, "Ge": 372, "O": 252}, "rms_displacement_along_one_axis_at_298_K_Å": {"Mn": 0.05, "Ti": 0.06, "Ge": 0.054, "O": 0.066}, "rms_displacement_along_one_axis_at_0_K_Å": {"Mn": 0.034, "Ti": 0.038, "Ge": 0.033, "O": 0.051}, "rms_displacement_by_axis_at_298_K_Å": {"Mn": {"c": 0.047, "perpendicular to c": 0.052}, "Ti": {"c": 0.053, "perpendicular to c": 0.063}, "Ge": {"c": 0.048, "perpendicular to c": 0.056}, "O": {"c": 0.059, "perpendicular to c": 0.069}}}, "structure": {"cell": {"a": 4.473, "c": 8.73}, "sites": [["Mn", "2a", 0, 0, 0], ["Ti", "2a", 0, 0, 0.331], ["Ge", "2a", 0, 0, 0.6661], ["O", "4c", 0.1888, 0.1888, 0.832], ["O", "4c", 0.1971, 0.1971, 0.5041], ["O", "4c", 0.1981, 0.1981, 0.164]], "relaxed_in": "r²SCAN+U (U = 1.7 eV on Mn and 1.4 eV on Ti)", "starting_structure": "a calculated one from the Alexandria database"}, "ground_state": {"method": "r²SCAN+U", "program": "dft", "energy_above_hull_meV_per_atom": 22, "magnetic_order": "ferromagnetic", "kind_of_order_is_decided_in_this_method": false}, "notes_on_the_results": {"notes": ["The optical frequencies at Γ are without the shift of the longitudinal modes, which takes none above the highest.", "The zone's boundary is listed only where a wave doubles the cell. The softest mode there has 33% of its kinetic energy on Ge, 30% on Ti, 22% on O and 15% on Mn, and moves the atoms mostly perpendicular to c. Ti moves furthest.", "The spectrum has no gap wider than 6 cm⁻¹.", "The forces are those of its calculated ferromagnetic order at 0 K.", "The remaining notes are on the crystal's structure and ground state.", "The magnetic order is undecided, since the lowest states are too close to rank with confidence.", "The gap depends on the order: in r²SCAN+U and on the same k-points, another state, with opposed spins and no net moment, has a gap that is 0.47 eV wider."]}, "run_times": {"this_property": ["r²SCAN+U single point (18 atoms, 128 k-points, spin-polarised): 34 s on 4 vCPUs (AMD EPYC).", "r²SCAN+U single point, 73 runs (spin-polarised): from 15 s (18 atoms, 128 k-points) to 67 s (36 atoms, 64 k-points) on 16 vCPUs (AMD EPYC), summing to 55 min.", "PBEsol+U single point, 14 runs (18 atoms, spin-polarised): from 10 s (36 k-points, light settings) to 35 s (288 k-points) on 4 vCPUs (AMD EPYC), summing to 4.0 min.", "PBEsol+U search for the lowest filling of the orbitals, 2 runs (18 atoms, 18 k-points, spin-polarised, light settings): 10 s each on 4 vCPUs (AMD EPYC).", "PBEsol+U relaxation (18 atoms, 100 k-points, spin-polarised, 5 steps): 12 s on 16 vCPUs (AMD EPYC).", "PBEsol+U single point with band energies (18 atoms, 216 k-points, bands at 91 k-points, spin-polarised): 19 s on 16 vCPUs (AMD EPYC).", "PBEsol+U single point with band energies (18 atoms, 216 k-points, bands at 3 k-points, spin-polarised): 24 s on 4 vCPUs (AMD EPYC).", "PBEsol+U DFPT permittivity and Born charges with their ground state (18 atoms, 216 k-points, 288-point k-mesh for the field's response in a reduced basis, spin-polarised): 7.8 min on 16 vCPUs (AMD EPYC).", "phonopy, phonon spectrum and thermal properties from given force constants (18 atoms): 3 s on 4 vCPUs (AMD EPYC).", "phonopy, phonon density of states from given force constants (18 atoms): 2 s on 4 vCPUs (AMD EPYC).", "phonopy, phonon dispersion from given force constants (18 atoms): 2 s on 4 vCPUs (AMD EPYC).", "Together these used 17 vCPU-hours."]}}